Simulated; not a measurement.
{"formula": "SrFeAl11", "space_group": "C2/m", "property": "magnetic ground state among collinear orders", "method": {"name": "r²SCAN", "program": "dft", "known_error": "On metals of V to Ni other than oxides and halides in our tests, it told rightly whether a magnet has a net moment or is an antiferromagnet in 82 of 96, made strong magnets' net moments 14% too large on average, and gave moments to 13 of 22 that have no magnetic order. Its competing phases and elements may have used any of our builds. Put on one zero, their energies agreed within 0.13 meV per atom in nine of ten, but about one magnetic run in fifty ended in another state."}, "notes": ["The moments are spins alone, and a site's is that within a sphere whose radius is about 0.4 of its atom's shortest bond.", "r²SCAN puts the magnetic metals Cr, Fe and Co too low in energy beside many of their compounds, so one that has been made can seem unstable, most of all where that element is among its competing phases.", "Plain r²SCAN's moments in the antiferromagnetic metals that we tested were about right where the measured ones are large, but 1 to 2 μB too high where those are about 2 μB or less. Plain r²SCAN also gives moments, small or large, to many metals that have no magnetic order."], "caution": "Some of these results are doubtful; see the notes after them.", "values": {"magnetic_order": "antiferromagnetic", "kind_of_order_is_decided_in_this_method": true, "net_moment_μB_per_formula_unit": 0.0, "site_moments_μB": {"Fe": [1.96, -1.96]}, "list_of_orders": [{"order": "the ground state's order (spins opposed in none of the Fe–Fe pairs at 5.18 Å, all at 6.89 Å and all at 7.15 Å)", "energy_meV_per_magnetic_atom": -41}, {"order": "spins opposed in all of the Fe–Fe pairs at 5.18 Å, half at 6.89 Å and none at 7.15 Å", "energy_meV_per_magnetic_atom": -2.1}, {"order": "spins opposed in all of the Fe–Fe pairs at 5.18 Å, half at 6.89 Å and all at 7.15 Å", "energy_meV_per_magnetic_atom": -1.2}, {"order": "parallel spins", "energy_meV_per_magnetic_atom": 0}]}, "structure": {"cell": {"a": 5.189, "b": 12.771, "c": 7.167, "beta": 110.03}, "sites": [["Sr", "2a", 0, 0, 0], ["Fe", "2d", 0, 0.5, 0.5], ["Al", "2c", 0, 0, 0.5], ["Al", "4e", 0.25, 0.25, 0], ["Al", "8j", 0.1082, 0.3894, 0.2367], ["Al", "8j", 0.1887, 0.1738, 0.3613]], "relaxed_in": "r²SCAN", "starting_structure": "a calculated one from the Alexandria database"}, "ground_state": {"method": "r²SCAN", "program": "dft", "energy_above_hull_meV_per_atom": 59}, "notes_on_the_results": {"notes": ["By their coarse meshes of k-points, the list's energies can be several meV off.", "Spins are parallel out to 5.19 Å, and opposed in all of the Fe–Fe pairs at 6.89 Å and in all at 7.17 Å.", "This is the lowest state found from 11 collinear starts. The list's distances and energies, per Fe, are from rougher runs with fewer k-points, on the structure relaxed from parallel spins. With the two compared states relaxed and with the full k-points, this state lies 47 meV per Fe below parallel spins. The list leaves out further states, from +3.2 up."]}}